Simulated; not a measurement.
{"formula": "Y2PdSi3", "space_group": "P6/mmm", "property": "relaxed structure and formation energy", "method": {"name": "r²SCAN", "program": "our DFT code", "known_error": "On alloys and other crystals with few anions or none in our tests, it missed measured formation enthalpies by 0.05 eV per atom and volumes by 1.5% on average. Its competing phases and elements may have used any of our builds. Put on one zero, their energies agreed within 0.13 meV per atom in nine of ten, but about one magnetic run in fifty ended in another state."}, "notes": ["A learned potential took the relaxation's first steps, and DFT finished it. No distortion of lower symmetry was looked for, except any that an order of spins or orbitals brings, so the crystal may be unstable against one.", "The hull is built from a list of measured and predicted phases of these elements, in the same method. Most of those were relaxed by a learned potential and then loosely by DFT, which in a few left the potential's cell as it was.", "In our tests the cohesive energies of 22 transition metals missed by 0.4 eV per atom on average, and a compound carries its elements' errors in proportion.", "The states at the Fermi level are averaged over about 0.1 eV.", "A label such as Y1 counts that element's sites, in the structure's order.", "The formation energy is relative to hcp Y (ferromagnetic in r²SCAN, unlike the real metal; the moments lower that metal by about 40 meV per Y atom), fcc Pd (ferromagnetic in r²SCAN, unlike the real metal; the moments lower that metal by about 10 meV per Pd atom) and diamond Si."], "structure": {"cell": {"a": 8.121, "c": 4.088}, "sites": [["Y", "1a", 0, 0, 0], ["Y", "3f", 0.5, 0, 0], ["Pd", "2d", "1/3", "2/3", 0.5], ["Si", "6m", 0.1661, 0.3322, 0.5]], "relaxed_in": "r²SCAN", "before_relaxation": {"source": "a calculated one from the Alexandria database", "space_group": "P6/mmm", "cell": {"a": 8.162, "c": 4.072}, "sites": [["Y", "1a", 0, 0, 0], ["Y", "3f", 0.5, 0, 0], ["Pd", "2d", "1/3", "2/3", 0.5], ["Si", "6m", 0.1657, 0.3314, 0.5]]}}, "values": {"formation_energy_eV_per_atom": -0.963, "energy_above_hull_meV_per_atom": 0, "cohesive_energy_eV_per_atom": 5.35, "band_gap_eV": 0.0, "states_at_fermi_level_per_eV_per_atom": 0.35, "unenhanced_sommerfeld_coefficient_mJ_per_K2_per_mol_of_atoms": 0.82, "density_g_per_cm3": 5.24, "volume_Å3_per_atom": 19.46, "magnetic_order": "none", "dimensions_of_bonding": 3, "is_polar": false, "nearest_neighbours_Å": {"Si–Si": 2.34, "Pd–Si": 2.35, "Y–Si": 3.1, "Y–Pd": 3.11}, "neighbours": {"Y1": "12 Si at 3.10 Å", "Y2": "4 Pd at 3.11 Å and 8 Si at 3.11 Å", "Pd": "3 Si at 2.35 Å and 6 Y at 3.11 Å", "Si": "2 Si at 2.34 Å, 1 Pd at 2.35 Å and 6 Y (2 at 3.10 and 4 at 3.11 Å)"}, "lowest_mixture_of_other_formulas": [{"formula": "Y3Pd2Si4", "space_group": "C2/m", "share_of_atoms": 0.6, "formation_energy_eV_per_atom": -0.974, "structure_is_from": "Alexandria"}, {"formula": "Y3Si5", "space_group": "P-62c", "share_of_atoms": 0.267, "formation_energy_eV_per_atom": -0.725, "structure_is_from": "our own calculations"}, {"formula": "YPdSi2", "space_group": "Pnma", "share_of_atoms": 0.133, "formation_energy_eV_per_atom": -0.893, "structure_is_by_analogy": true}], "energy_above_that_mixture_meV_per_atom": -67}, "notes_on_the_results": {"notes": ["An estimate puts this formula's other structure higher. It rests on a stored DFT result in ABINIT's r²SCAN, shifted by a fit to the scale of our DFT code's r²SCAN. Only the shift depends on a structure that a learned potential relaxed.", "No lower state came from starting with parallel spins."]}, "run_times": {"relaxation_and_ground_state": ["The learned potential PET-MAD, first guess at the structure, which DFT may not use (12 atoms): 15 s on 4 vCPUs (AMD EPYC).", "Our DFT code, r²SCAN single point, 5 runs (12 atoms): from 9 s (225 k-points, light settings) to 21 s (432 k-points) on 4 vCPUs (AMD EPYC), summing to 77 s.", "Our DFT code, r²SCAN relaxation (12 atoms, 225 k-points, 4 steps): 8 s on 16 vCPUs (AMD EPYC).", "Our DFT code, r²SCAN single point with band energies (12 atoms, 250 k-points, bands at 98 k-points): 9 s on 16 vCPUs (AMD EPYC).", "Together these used 11 vCPU-minutes."]}}